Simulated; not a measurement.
{"formula": "Mg2PdF8", "space_group": "C2/m", "property": "surface energy and band edges", "of": {"face": "(1 1 -1)", "termination": "F, with F at 0.65 Å beneath it as cut"}, "method": {"name": "r²SCAN on a slab, with HSE06 for the band edges that are marked so", "program": "dft", "known_error": "In our tests on ten faces, ionisation energies were on average 0.4 eV off in HSE06 and 0.8 in r²SCAN, and up to 1.1 and 1.7 too low (MgO), and seven faces' affinities 0.3 and 0.4 eV off on average, and up to 0.9 and 1.2; the surface energy is untested."}, "notes": ["The band edges are the crystal's own, and leave out the face's states in the gap.", "The cut isn't flat, but goes round some atoms.", "The cut breaks 10.4 Mg–F (2.01 to 2.05 Å) bonds per nm², for the two new faces together.", "The slab is bare and stoichiometric. A learned potential (PET-OMat) chose its cut and starting positions, from which r²SCAN relaxed it, with its middle held. A reconstruction may have been missed.", "The remaining notes are on the crystal's structure and ground state.", "In our tests on compounds of Rh, Ir, Pd, Pt or Au with oxygen or a halogen, the gap in r²SCAN was typically 30 to 50% narrower than HSE06's, which may itself be too wide."], "structure": {"cell": {"a": 9.241, "b": 6.746, "c": 4.086, "beta": 91.62}, "sites": [["Mg", "4i", 0.3802, 0, 0.2372], ["Pd", "2a", 0, 0, 0], ["F", "4i", 0.1707, 0, 0.2739], ["F", "4i", 0.4044, 0, 0.7397], ["F", "8j", 0.1004, 0.2038, 0.7707]], "relaxed_in": "r²SCAN", "starting_structure": "a calculated one from the Alexandria database", "slab": {"atoms": 66, "thickness_A": 19.8, "surface_cell": {"a": 5.72, "b": 6.95, "gamma": 76.3}}}, "values": {"surface_energy_J_per_m2": 0.4, "ionisation_energy_eV": 10.21, "electron_affinity_eV": 7.83, "ionisation_energy_hse06_eV": 11.56, "electron_affinity_hse06_eV": 7.43, "gap_at_face_eV": 1.77, "filled_surface_states_above_valence_top_eV": 0.62, "tensile_surface_stress_averaged_over_directions_N_per_m": 0.4, "outer_atoms_move_out_from_slab_middle_A": {"F": 0.19}}, "ground_state": {"method": "r²SCAN", "program": "dft", "energy_above_hull_meV_per_atom": 70, "magnetic_order": "none"}, "run_times": {"this_property": ["The learned potential PET-OMat, first guess at the structure, which DFT may not use (11 atoms): 9 s on 4 vCPUs (AMD EPYC).", "The learned potential PET-OMat, screening and relaxations of candidate slabs, 3 runs (at most 128 atoms): from 75 s (1 face) to 7.5 min (12 faces) on 16 vCPUs, summing to 10 min.", "r²SCAN relaxation in a fixed cell, 6 runs (9 k-points, cell with vacuum): from 8 s (33 atoms, 5 steps) to 36 s (44 atoms, 5 steps) on 16 vCPUs, summing to 2.3 min.", "r²SCAN single point, 6 runs: from 12 s (11 atoms, 90 k-points) to 51 s (44 atoms, 4 k-points, cell with vacuum) on 4 vCPUs (Intel Xeon), summing to 2.7 min.", "r²SCAN single point, 6 runs (cell with vacuum): from 7 s (44 atoms, 6 k-points) to 20 s (66 atoms, 9 k-points) on 16 vCPUs (AMD EPYC), summing to 82 s.", "r²SCAN single point with band energies, 3 runs (cell with vacuum): from 27 s (55 atoms, 16 k-points, bands at 24 k-points) to 51 s (66 atoms, 12 k-points, bands at 29 k-points) on 16 vCPUs (AMD EPYC), summing to 1.9 min.", "r²SCAN single point with band energies, 2 runs (11 atoms, bands at 1 k-point): 10 s (54 k-points) and 12 s (80 k-points) on 4 vCPUs (Intel Xeon).", "HSE06 single point with band energies (11 atoms, 80 k-points, bands at 4 k-points): 16 s on 16 vCPUs (AMD EPYC).", "HSE06 single point, 3 runs (cell with vacuum): from 27 s (33 atoms, 9 k-points) to 48 s (44 atoms, 6 k-points) on 16 vCPUs (AMD EPYC), summing to 1.8 min.", "Together these used 4.9 vCPU-hours.", "These runs were for 3 cuts of its faces together."]}}